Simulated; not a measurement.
{"formula": "Y6Se5S", "space_group": "C2/m", "property": "band gap", "method": {"name": "HSE06, without phonons or spin–orbit coupling", "program": "dft", "known_error": "In our tests HSE06 closed several narrow gaps, of up to 0.3 eV, and an optical one of 0.75 eV. A zero can also be false where the real crystal has a lower symmetry."}, "notes": ["The calculation keeps the crystal's symmetry, so it could miss a gap that needs orbitals or charges to order, or atoms to pair."], "values": {"band_gap_eV": 0.0}, "structure": {"cell": {"a": 7.024, "b": 12.164, "c": 7.016, "beta": 109.31}, "sites": [["Y", "4i", 0.2695, 0, 0.7356], ["Y", "8j", 0.2314, 0.3451, 0.7322], ["Se", "2a", 0, 0, 0], ["Se", "4g", 0, 0.3271, 0], ["Se", "4h", 0, 0.1656, 0.5], ["S", "2d", 0, 0.5, 0.5]], "relaxed_in": "r²SCAN", "starting_structure": "a calculated one from the Alexandria database"}, "ground_state": {"method": "r²SCAN", "program": "dft", "energy_above_hull_meV_per_atom": 0, "band_gap_eV": 0.0, "magnetic_order": "none"}, "run_times": {"this_property": ["HSE06 single point with band energies (12 atoms, 4×4×4 k-mesh, bands at 4 k-points): 32 s on 16 vCPUs (AMD EPYC)."]}}